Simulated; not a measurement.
{"material": "amorphous Si₃₆Ge₂₈Te₃₆", "family": "selector and phase-change alloys", "design": {"base": "Te", "second": "Si", "second_percent": 36, "third": "Ge", "third_percent": 28, "fourth": null, "fourth_percent": 0}, "nominal_atomic_percent": {"Ge": 28.0, "Si": 36.0, "Te": 36.0}, "method": "A learned potential (a NEP) cooled 6 melts of about 100 atoms (starting temperature 1200 K) at 0.7 K/ps, under 0.3 GPa, and another, PET-MAD, annealed them. r²SCAN+rVV10 then relaxed each glass's atoms and volume at 0 K. The melts were cooled under a load, which was chosen to bring six trial glasses near their measured densities. So fast a quench leaves more disorder than a real glass has, and the composition may really crystallise or unmix. VASP then calculated the cells in r²SCAN+rVV10 at one k-point, without spin. A cell counts as relaxed if no force is over 0.15 eV/Å. A learned potential proposes how the ions follow a strain or a field, and directions in which it slides are pinned. That can leave one cell's modulus a fifth too high. The moduli are Voigt's averages, an upper bound. Neighbours are counted within 0.4 Å of the sum of their covalent radii but not across four-membered rings, and their means are over the atoms. The mean bond length averages each kind of bond's median. The formation energy is from the elements' crystals and molecules, whose runs had their own cutoff and k-meshes, with no correction. The electrons' responses are plain r²SCAN's. The spectrum is of independent electrons on a finer mesh, with the empty bands raised by HSE06's shift. Tauc's line is fitted where α is 100,000 to 400,000 per cm. The index is at 1550 nm, from that spectrum alone. The index leaves out the defects' absorption, below the Tauc gap or under 0.25 eV in r²SCAN. A nearly gapless cell's index can be a fifth from the others'.", "check_against_measurements": {"summary": "Against measurements on chalcogenide films and glasses, this method's mean error, and its root-mean-square error in a change, were: density 3% low and 4% (32 cases, and 1 with no value); Young's modulus 14% low and 20% (32 cases); index 7% high and 11% (18 cases); dielectric constant κ 4% high and 24% (8 cases, and 2 with no value); Tauc gap 22% low and 29% (27 cases). Over amorphous materials of all sorts, they were 1% high and 2% for 50 bond lengths, and 1% high and 13% for 53 coordination numbers. Between like materials the Tauc gap did no better than predicting no change. There were too few cases to judge dielectric constant κ. No formation energy or thermal conductivity was compared.", "properties": {"density": {"bar": "met", "least_change_taken_as_resolved": "10%"}, "Young's modulus": {"bar": "missed, with an error in a change of 20%, against a bar of 13% and 44% for predicting no change", "least_change_taken_as_resolved": "22%"}, "refractive index": {"bar": "missed, with an error in a change of 11%, against a bar of 3.5% and 22% for predicting no change", "least_change_taken_as_resolved": "13%"}, "mean bond length": {"bar": "missed, with an error in a change of 2.7% among films, against a bar of 2% and 22% for predicting no change", "least_change_taken_as_resolved": "4%"}, "mean coordination number": {"bar": "missed, with an error in a change of 13% (15% among films), against a bar of 10% and 69% for predicting no change", "least_change_taken_as_resolved": "17%"}}, "failed": {"Tauc gap, between like materials": "an error in a change of 29%, against a bar of 9% and 24% for predicting no change"}}, "remarks": ["Tauc's line is fitted to the cells' mean r²SCAN spectrum of independent electrons, raised by that much, where α is 100,000 to 400,000 cm⁻¹."], "caution": "Some of these results are doubtful; see the notes after them.", "density_g_per_cm3": {"mean": 4.476, "standard_error": 0.023, "cells": 6}, "youngs_modulus_gpa": {"mean": 41.842, "standard_error": 1.086, "cells": 6}, "refractive_index": {"mean": 3.964, "standard_error": 0.09, "cells": 4}, "static_dielectric_constant": {"mean": 16.593, "standard_error": 0.667, "cells": 4}, "tauc_gap_ev": {"mean": 0.741, "standard_error": 0.085, "cells": 4}, "mean_coordination": {"mean": 3.273, "standard_error": 0.011, "cells": 6}, "mean_bond_length_angstrom": {"mean": 2.503, "standard_error": 0.003, "cells": 6}, "formation_energy_ev_per_atom": {"mean": 0.103, "standard_error": 0.005, "cells": 6}, "reuss_lower_bound_on_youngs_modulus_gpa": 39.627, "neighbours": {"Ge": {"Ge": {"number": 0.988, "median_distance_angstrom": 2.486}, "Si": {"number": 1.423, "median_distance_angstrom": 2.414}, "Te": {"number": 1.31, "median_distance_angstrom": 2.674}}, "Si": {"Ge": {"number": 1.106, "median_distance_angstrom": 2.414}, "Si": {"number": 1.75, "median_distance_angstrom": 2.353}, "Te": {"number": 1.13, "median_distance_angstrom": 2.548}}, "Te": {"Ge": {"number": 1.019, "median_distance_angstrom": 2.674}, "Si": {"number": 1.13, "median_distance_angstrom": 2.548}, "Te": {"number": 0.065, "median_distance_angstrom": 2.812}}}, "spectrum": {"note": "Near and below the gap it includes the defect states that so fast a quench leaves.", "photon_energy_ev": [0.2, 0.7, 1.2, 1.7, 2.2, 2.7, 3.2, 3.7], "epsilon_2": [0.0, 1.086, 4.234, 7.123, 9.57, 11.785, 13.98, 15.348]}, "notes_on_the_results": {"remarks": ["Cell 4's response to a field is kept, but is doubtful. Its gap in r²SCAN is under 0.25 eV on the spectrum's finer mesh, and defect levels often inflate such a cell's ε∞, which here is 14.1.", "Where a cell's gap on that mesh is over 0.25 eV, ε∞ is 12.6, 12.0, 13.2.", "HSE06's highest filled and lowest empty levels at Γ, which may be a defect's, lie 0.94, 0.95, 0.83, 0.66 eV apart in the cells. It puts the six levels on each side of the gap 0.34 eV further apart, on average, than r²SCAN does.", "The cells' own indices are 3.879, 3.759, 4.046, 4.169, and those cells' mean density is 4.505 g/cm³.", "These cells' mean spectrum absorbs at the index's wavelength (α is about 10,000 cm⁻¹), so that figure is the real part."]}, "run_times": ["melt and quench on a learned NEP in LAMMPS, and an anneal on PET-MAD-S 1.6, 6 runs (100 atoms): 758 to 1,044 s each on 4 vCPUs (AMD EPYC, Intel Xeon).", "r²SCAN+rVV10 relaxation in VASP, 6 runs (100 atoms): 203 to 1,253 s each on 16 vCPUs (AMD EPYC, Intel Xeon).", "r²SCAN response to a field in VASP, 4 runs (100 atoms): 1,338 to 3,678 s each on 16 vCPUs (AMD EPYC, Intel Xeon).", "r²SCAN+rVV10 force constants in VASP, 4 runs (100 atoms): 318 to 636 s each on 16 vCPUs (AMD EPYC, Intel Xeon).", "r²SCAN+rVV10 elastic constants in VASP, 6 runs (100 atoms): 585 to 1,169 s each on 16 vCPUs (AMD EPYC, Intel Xeon).", "HSE06 levels in VASP, 4 runs (100 atoms): 122 to 174 s each on 16 vCPUs (AMD EPYC, Intel Xeon).", "r²SCAN optical spectrum in VASP, 4 runs (100 atoms): 281 to 521 s each on 16 vCPUs (AMD EPYC, Intel Xeon)."]}